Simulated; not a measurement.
{"formula": "Fr2KCeF6", "space_group": "Fm-3m", "property": "orbital make-up of the electronic states", "method": {"name": "r²SCAN+U (U = 1 eV on Ce), with Löwdin's projections of the states", "program": "dft", "known_error": "We haven't tested it with a U on an f shell, and without a U another choice of orbitals often changes a share by 10 to 60% of itself, and typically moves a centre by 0.1 eV, or by 0.3 for an early metal's d and 0.7 for a metal's p."}, "notes": ["The DFT code projects the states on free atoms' orbitals, made orthogonal by Löwdin's method, and our own script averages over energy, so counts and shares are approximate.", "A shell's centre is the mean energy of the middle 80% of its filled states, over all its element's atoms, and its marks are the means around their 10% and 90% points. Its count includes its share of the bonds, so a formally empty shell has one too.", "What a shell has below the lowest energy that is counted, as in the 2s bands of N, O and F, is left out, so its count can be short.", "Energies are from the valence-band top, and states are counted down to −12 eV, or −17 for K 3p. A shell may have gaps between its marks, so its centre is a mean and needn't be a level. Weight in a distant band can pull a mark far out, and the centre too.", "The U lowers the filled states of the shell that it acts on and raises the empty ones, so these figures depend on its size.", "The shares of the highest filled and the lowest empty state are means over any states that are degenerate with them. Those within 0.3 eV can differ, since a flatter band nearby can outweigh that state.", "The d shell of Ce is wide enough to take in part of the neighbours' states, so its weight in the filled states can be too high.", "These states are calculated without spin–orbit coupling, which would split Ce 4f.", "The remaining notes are on the crystal's structure and ground state.", "Nearly all the compounds of Fr from which the hull is built are copies of like elements' compounds, so a missing competing phase is likelier than usual.", "In our tests on UO₂, CeO₂ and CeF₃, the gap in r²SCAN+U was about 1 to 3 eV too narrow (against the measured gaps in Chen and Kaltsoyannis, J. Phys. Chem. C 126, 11426, 2022; Lukens et al., Chemical Science, 2023; and Itoh et al., Journal of Luminescence, 2009).", "r²SCAN+U can choose the wrong magnetic order, or give one to a crystal that really has none."], "caution": "Some of these results are doubtful; see the notes after them.", "structure": {"cell": {"a": 9.713}, "sites": [["Fr", "8c", 0.25, 0.25, 0.25], ["K", "4a", 0, 0, 0], ["Ce", "4b", 0.5, 0.5, 0.5], ["F", "24e", 0.2641, 0, 0]], "relaxed_in": "r²SCAN+U (U = 1 eV on Ce)", "starting_structure": "a guess, made by putting other elements into another crystal's structure, with its cell estimated from like compounds, by learned potentials and a fit to DFT's volumes"}, "values": {"filled_shells": {"K 3p": {"electrons_per_atom": 6.0, "centre_eV": -13.6, "lower_mark_eV": -13.6, "upper_mark_eV": -13.6}, "Ce 5d": {"electrons_per_atom": 1.0, "centre_eV": -6.05, "lower_mark_eV": -7.8, "upper_mark_eV": -5.6}, "Ce 4f": {"electrons_per_atom": 1.2, "centre_eV": -0.53, "lower_mark_eV": -5.1, "upper_mark_eV": 0.0}, "F 2p": {"electrons_per_atom": 5.6, "centre_eV": -5.36, "lower_mark_eV": -6.1, "upper_mark_eV": -4.9}}, "shares_within_0.3_eV_of_the_valence_band_top_percent": {"Ce 4f": 100}, "shares_within_0.3_eV_of_the_conduction_band_bottom_percent": {"Ce 4f": 4, "F 2p": 1, "the rest": 96}, "shares_of_the_highest_filled_state_percent": {"Ce 4f": 100}, "shares_of_the_lowest_empty_state_percent": {"the rest": 100}, "other_spins_edge_below_the_valence_band_top_eV": 4.74, "other_spins_edge_above_the_conduction_band_bottom_eV": 0.02, "top_and_bottom_have_opposite_spins": false}, "ground_state": {"method": "r²SCAN+U", "program": "dft", "energy_above_hull_meV_per_atom": 0, "magnetic_order": "ferromagnetic", "kind_of_order_is_decided_in_this_method": false}, "notes_on_the_results": {"notes": ["The highest energy at which K 3p holds most of the states is −13.53 eV, and the next band begins 4.60 eV above that.", "The rest of the states lies in shells that aren't named, such as most elements' outer s, or in no orbital, as between the atoms. At the conduction-band bottom it is so large that the named shells are a poor description. Most metals' empty p shells aren't projected on, so their neighbours' counts and shares take in part of that weight.", "The remaining notes are on the crystal's structure and ground state.", "The magnetic order is undecided, since the lowest states are too close to rank with confidence.", "The electrons with a U may settle in several states, and this is the lowest that a search found in this cell."]}, "run_times": {"this_property": ["r²SCAN+U single point with density of states (10 atoms, 5×5×5 k-mesh, 10×10×10 k-mesh for the density of states, spin-polarised): 21 s on 16 vCPUs (Intel Xeon)."]}}